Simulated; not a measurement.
{"formula": "HoGa2", "space_group": "P6/mmm", "property": "relaxed structure and formation energy", "method": {"name": "r²SCAN", "program": "our DFT code", "known_error": "On compounds of trivalent lanthanides with 4f in the core in our tests, it missed measured volumes by 1.5% and five formation enthalpies by 0.1 eV per atom on average. Its competing phases and elements may have used one too. Put on one zero, their energies agreed within 0.13 meV per atom in nine of ten, but about one magnetic run in fifty ended in another state."}, "notes": ["A learned potential took the relaxation's first steps, and DFT finished it. No distortion of lower symmetry was looked for, except any that an order of spins or orbitals brings, so the crystal may be unstable against one.", "The hull is built from a list of measured and predicted phases of these elements, in the same method. Most of those were relaxed by a learned potential and then loosely by DFT, which in a few left the potential's cell as it was.", "The states at the Fermi level are averaged over about 0.1 eV.", "Ho is calculated as trivalent, with its 4f electrons held in the core, so their moment and levels are left out. Its PAW file is pslibrary's, regenerated with an added f projector that was set by agreement with VASP."], "structure": {"cell": {"a": 4.16, "c": 4.078}, "sites": [["Ho", "1a", 0, 0, 0], ["Ga", "2d", "1/3", "2/3", 0.5]], "relaxed_in": "r²SCAN", "before_relaxation": {"source": "a measured one from the Crystallography Open Database", "space_group": "P6/mmm", "cell": {"a": 4.195, "c": 4.038}, "sites": [["Ho", "1a", 0, 0, 0], ["Ga", "2d", "1/3", "2/3", 0.5]]}}, "values": {"formation_energy_eV_per_atom": -0.745, "energy_above_hull_meV_per_atom": 0, "band_gap_eV": 0.0, "states_at_fermi_level_per_eV_per_atom": 0.35, "unenhanced_sommerfeld_coefficient_mJ_per_K2_per_mol_of_atoms": 0.82, "density_g_per_cm3": 8.27, "volume_Å3_per_atom": 20.37, "magnetic_order_without_4f_moments": "none", "dimensions_of_bonding": 3, "is_polar": false, "nearest_neighbours_Å": {"Ga–Ga": 2.4, "Ho–Ga": 3.15}, "neighbours": {"Ho": "12 Ga at 3.15 Å", "Ga": "3 Ga at 2.40 Å and 6 Ho at 3.15 Å"}, "lowest_mixture_of_other_formulas": [{"formula": "Ho3Ga5", "space_group": "Pnma", "share_of_atoms": 0.667, "formation_energy_eV_per_atom": -0.73, "structure_is_from": "the Materials Project"}, {"formula": "HoGa3", "space_group": "P6_3/mmc", "share_of_atoms": 0.333, "formation_energy_eV_per_atom": -0.57, "structure_is_from": "the Materials Project"}], "energy_above_that_mixture_meV_per_atom": -69}, "measured": ["Measured at an unlisted temperature: a = 4.195 Å and c = 4.038 Å (Materials Science and Engineering 52, 1, 1982; COD 1522686). The relaxed volume is 0.7% smaller.", "The measured magnetic order is antiferromagnetic, in a collinear pattern, by neutron diffraction, on a powder, at low temperature (Gignoux et al., Journal of Alloys and Compounds, 1996). The calculation holds the 4f electrons of Ho in the core, and so leaves out their moments.", "The measured Néel temperature is 7.6 K, by specific heat and neutron diffraction (Gignoux et al., Journal of Alloys and Compounds, 1996). The calculation holds the 4f electrons of Ho in the core, and so leaves out their moments.", "The measured direction of the moments is along a, below 6.5 K, by neutron diffraction, on a powder (Gignoux et al., Journal of Alloys and Compounds, 1996). The calculation holds the 4f electrons of Ho in the core, and so leaves out their moments.", "A real order can be non-collinear, or repeat over a longer distance than any of the few arrangements that are calculated.", "Measured: volume 20.51 Å³/atom (diffraction)."], "notes_on_the_results": {"notes": ["The formation energy is relative to hcp Ho (with weak ferromagnetic 5d moments in r²SCAN; another order or stacking of that metal may lie slightly lower) and α-Ga.", "Learned potentials relaxed some other structures of this formula and put them higher, and DFT didn't calculate them, so one may still be lower. The nearest are in space groups Imma and Fd-3m, and are estimated to lie about 40 and 135 meV per atom higher.", "The relaxed crystal is itself among the listed phases, one from the Materials Project, and the Materials Project or the COD lists a sample in its space group.", "Formation energies here have false steps from one lanthanide to the next. The energy above the hull mostly cancels these steps. These calculations overstate the lanthanides' contraction. In our r²SCAN tests against measured cells, insulators' volumes were typically 2% too large with Pr or Nd and 1 to 2% too small with Dy to Tm, against 0.5% too large with Y, La or Lu.", "No lower state came from starting with parallel spins.", "In r²SCAN the crystal came out without moments, but a metal with much Ho can have a lower state with weak 5d moments, as the element has. Its formation energy, and any height above the hull, would then be slightly too high."]}, "run_times": {"relaxation_and_ground_state": ["Our DFT code, r²SCAN single point, 4 runs (3 atoms): from 4 s (9×9×9 k-mesh, light settings) to 6 s (9×9×9 k-mesh, spin-polarised, light settings) on 4 vCPUs (AMD EPYC), summing to 21 s.", "Our DFT code, r²SCAN relaxation (3 atoms, 9×9×9 k-mesh, 5 steps): 8 s on 4 vCPUs (AMD EPYC).", "Our DFT code, r²SCAN relaxation (3 atoms, 16×16×16 k-mesh, 7 steps): 10 s on 16 vCPUs (AMD EPYC).", "Our DFT code, r²SCAN single point with band energies (3 atoms, 10×10×10 k-mesh, bands at 278 k-points): 7 s on 4 vCPUs (AMD EPYC).", "Together these used 5.1 vCPU-minutes."]}}